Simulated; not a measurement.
{"formula": "Nb2Mn3Co", "space_group": "R-3m", "property": "electric field gradients and quadrupole couplings", "method": {"name": "r²SCAN", "program": "dft", "known_error": "In our tests on 74 crystals, none a known magnet or with a U, 83 quadrupole couplings lay typically 10% from the measured ones, but small ones can be far off, and in four salts with nearly degenerate d orbitals Fe's Mössbauer splittings were mostly 1.6 to 3 times too large."}, "notes": ["The gradients are for atoms at rest. Vzz is the tensor's principal value of largest size. A coupling is the size of eQVzz/h, for the isotope's tabulated quadrupole moment Q (Stone, IAEA, INDC(NDS)-0833, 2021).", "The remaining notes are on the crystal's structure and ground state.", "r²SCAN puts the magnetic metals Cr, Fe and Co too low in energy beside many of their compounds, so one that has been made can seem unstable, most of all where that element is among its competing phases.", "r²SCAN can give a metal moments that are too large, or that the real one lacks, and can choose the wrong order."], "caution": "Some of these results are doubtful; see the notes after them.", "values": {"sites": {"Nb": {"Vzz_1e21_V_per_m2": -2.45, "asymmetry": 0.23, "isotope": "93Nb", "quadrupole_coupling_size_MHz": 19.0, "highest_NQR_line_MHz": 3.14}, "Mn": {"Vzz_1e21_V_per_m2": -1.51, "asymmetry": 0.52, "isotope": "55Mn", "quadrupole_coupling_size_MHz": 12.0, "highest_NQR_line_MHz": 3.45}, "Co": {"Vzz_1e21_V_per_m2": -2.95, "asymmetry": 0.41, "isotope": "59Co", "quadrupole_coupling_size_MHz": 30.0, "highest_NQR_line_MHz": 6.32}}}, "structure": {"cell": {"a": 4.951, "c": 11.859}, "sites": [["Nb", "6c", 0, 0, 0.3757], ["Mn", "9d", 0.5, 0, 0.5], ["Co", "3a", 0, 0, 0]], "relaxed_in": "r²SCAN", "starting_structure": "a calculated one from the Alexandria database"}, "ground_state": {"method": "r²SCAN", "program": "dft", "energy_above_hull_meV_per_atom": 70, "magnetic_order": "antiferromagnetic"}, "notes_on_the_results": {"notes": ["By Löwdin's projections, Nb's d orbitals hold 4.45 electrons, and dxy + dx²−y² − (dxz + dyz)/2 − dz² is −0.07, with z along the axis of Vzz. These counts move charge from anions to cations, so they compare only between sites with like neighbours, and to about 0.03 electron. A positive imbalance makes Vzz more positive, but uneven p orbitals, which aren't counted, often outweigh it.", "At Mn and Co, a coarser mesh of k-points may change the gradient by up to a quarter, or by 0.04 × 10²¹ V/m² where it is small.", "The gradients are those of the magnetic state, whose order, uneven filling of the orbitals or slight distortion can give a site a gradient or an asymmetry that the structure's symmetry forbids. Where it makes a site's atoms differ, the largest is given. Vzz runs from −2.45 to +0.78 at Nb and from −1.51 to −1.23 at Mn. An NQR line leaves out the hyperfine field of that order, which would split it.", "The remaining notes are on the crystal's structure and ground state.", "Another structure of this formula, one from Alexandria in space group P6_3/mmc, lies 30 meV per atom below the crystal.", "In its magnetic order, a distortion strains the crystal by up to 1.4% and shifts atoms by up to 0.06 Å, which is averaged out in the structure that is given."]}, "run_times": {"this_property": ["r²SCAN single point with electric field gradients, 2 runs (12 atoms, spin-polarised): 63 s (500 k-points) and 2.1 min (1,183 k-points) on 16 vCPUs (AMD EPYC).", "r²SCAN single point (12 atoms, 500 k-points, spin-polarised): 97 s on 16 vCPUs (AMD EPYC).", "Together these used 76 vCPU-minutes."]}}